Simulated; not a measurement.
{"film": "amorphous InGaZnO₄ (cooled at 3 K/ps)", "defect": "an oxygen vacancy", "method": "Plane-wave PAW DFT in VASP 6.6.1, with the potentials In_d, Ga_d_GW, Zn, O and H, at 450 eV, in a periodic amorphous cell of about 72 metal atoms, made self-consistent at the one k-point (¼, ¼, ¼). Each run begins with a rough one in PBEsol, which in a charged cell gives a BRMIX warning, as it starts from neutral atoms. Every run is a single point at a structure that r²SCAN relaxed in our DFT code, in a cell that a learned potential had quenched. A defect's structure is a minimum from a search about one site. It needn't be the lowest there, nor its charge the stable one. The cell has one defect for about 100 O, and a uniform background cancels any charge. Its O are matched to the perfect film's by the least movement, which also names any vacant site, and a distance from the defect is from the nearest of that site and its H. r²SCAN and LAK are meta-GGAs, and HSE06 is a screened hybrid. A quadrupole coupling, as NMR sees it, is C_Q = eQV_zz/h, where V_zz is the largest principal value in size of the electric field gradient at the nucleus, with the atoms at rest and no spin. η is that tensor's asymmetry, from 0 to 1, and near 1 the sign of C_Q means little. Q is 2.85783 for ²H, −25.58 for ¹⁷O, 772 for ¹¹⁵In, 107 for ⁷¹Ga and 122 for ⁶⁷Zn, in mb (Pyykkö, Mol. Phys. 116, 1328, 2018), the last good to 8%. The cores are frozen, so their polarisation is left out. The atoms described are any H, any hydroxyl's O, the nearest metal to any H on metal and, where electrons are trapped, the nearby metal or pair of metals whose spheres gain most s electrons in r²SCAN. Beside an H, those must also match the metals that hold the electrons in our DFT code. If that leaves no O or no metal, the most changed one is added, which is that within 4 Å whose 1s level the defect moves most, up or down. In, Ga and Zn count as bonded to O within 2.65, 2.35 and 2.5 Å, and to H within 2.45, 2.2 and 2.25, and H to O within 1.3.", "film's_making": "The film is modelled by 8 cubic, periodic and stoichiometric cells of 168 atoms, with no surface and no hydrogen of their own. A learned potential cooled each from a melt, at 3 K/ps from 1,900 to 700 K, at no pressure. r²SCAN relaxed the cells to zero pressure, though a cube keeps a shear stress of about 1 GPa, and aged them: it put a vacancy (neutral, and +2) or a proton at each O, or a hydride beside each metal atom, relaxed, undid that and relaxed again, and kept any form that was over 0.04 eV lower with no O–O or metal–metal bond. A wider search can still find lower ones. A sputtered or ALD film isn't made so, and its structure may differ.", "known_errors": "Against PySCF's r²SCAN with all electrons in 11 small molecules, the gradients at In, Ga and Zn were on average 10 to 12% too small with the usual potentials, and 2 to 4% with semicore ones, which free the next s and p shells. With either they were about 4% too small at O, and 3% too large at H. In four cells of amorphous InGaZnO₄, semicore potentials raised In's by 10%, Ga's by 9% and Zn's by 4%. No value here is corrected for that. In five defects' cells with the usual potentials, a cutoff of 600 eV or four k-points moved an element's in r²SCAN by under 1% on average. No larger cell was tried, and no second code has repeated a film.", "lab_check": "Against seven measured couplings of Zn, Ga and O in crystalline oxides and hydroxides, r²SCAN's median miss was 20%, which misses our bar of 15%, LAK's 20% and HSE06's 18%. r²SCAN's were 20 to 26% too small at three Ga, 43% at the one Zn, and up to 17% too large at three O. With semicore potentials, which we tried afterwards, its median miss was 18%. We found none at In or H, or in a film.", "series": "Quadrupole couplings: oxygen vacancies in amorphous InGaZnO₄ (cooled at 3 K/ps)", "cell": {"name": "cell 3, site 85", "atoms_with_no_defect": "In24 Ga24 Zn24 O96", "side_Å": 12.85, "film's_density_g/cm³": 5.88}, "charge": "0", "metals_about_the_vacant_site_in_the_perfect_film": "Ga2Zn2", "atoms_within_4_Å_of_the_defect_or_described_below,_by_their_numbers_in_this_cell,_xyz_in_Å": "the vacant site: 0.00 0.00 0.00; Ga 40: 0.10 -1.53 0.09; Zn 50: -1.05 0.13 -1.46; Zn 59: 1.36 0.96 -0.99; Ga 25: -1.15 0.30 2.14; O 138: -1.57 1.64 0.97; O 85: -1.28 -1.47 1.52; O 90: 1.75 -1.88 1.03; O 102: 0.32 1.26 -2.62; O 157: -2.89 0.14 -0.76; O 82: -0.14 -2.99 -1.00; O 151: 0.39 0.36 3.15; O 117: 3.14 0.06 -0.85; O 129: 2.04 2.71 -0.40; O 153: -1.18 -1.00 -3.15; Zn 66: -3.21 -1.46 0.25; Ga 39: 3.31 -1.55 0.04; Zn 70: -0.82 3.27 1.58; Ga 38: -3.24 1.89 0.05; O 135: 3.16 1.11 2.09", "nuclei": [{"nucleus": "¹⁷O of atom 85", "is": "the most changed O within 4 Å", "neighbours_(and_how_many_O_each_metal_has)": "Ga at 1.88 Å (4 O), Ga at 2.00 Å (3 O), Zn at 2.08 Å (4 O), Zn at 2.30 Å (4 O)", "from_the_defect_Å": 2.47, "in_the_perfect_film": "Ga at 1.86 Å (4 O), Ga at 1.91 Å (5 O), Zn at 2.00 Å (4 O)", "moved_from_there_Å": 0.27, "in_the_perfect_film_in_r²SCAN": {"C_Q_MHz": 3.18, "η": 0.73}, "C_Q_MHz": {"r²SCAN": 1.93, "LAK": 1.83, "HSE06": 1.98}, "η": {"r²SCAN": 0.98, "LAK": 0.97, "HSE06": 0.97}}, {"nucleus": "⁷¹Ga of atom 40", "is": "a metal with a share of the trapped electrons", "neighbours": "O at 1.84, 1.93 and 2.00 Å; nearest metal Zn at 2.55 Å", "from_the_defect_Å": 1.54, "in_the_perfect_film": "O at 1.79, 1.86, 1.88 and 1.89 Å; nearest metal Ga at 2.80 Å", "moved_from_there_Å": 0.42, "s_electrons_gained_in_r²SCAN": 0.09, "in_the_perfect_film_in_r²SCAN": {"C_Q_MHz": -21.0, "η": 0.52}, "C_Q_MHz": {"r²SCAN": -18.0, "LAK": -18.8, "HSE06": -19.1}, "η": {"r²SCAN": 0.8, "LAK": 0.79, "HSE06": 0.78}}, {"nucleus": "⁶⁷Zn of atom 50", "is": "a metal with a share of the trapped electrons", "neighbours": "O at 1.97, 2.04 and 2.12 Å; nearest metal Ga at 2.55 Å", "from_the_defect_Å": 1.8, "in_the_perfect_film": "O at 1.93, 2.03, 2.04 and 2.05 Å; nearest metal Zn at 2.76 Å", "moved_from_there_Å": 0.26, "s_electrons_gained_in_r²SCAN": 0.05, "in_the_perfect_film_in_r²SCAN": {"C_Q_MHz": 28.6, "η": 0.62}, "C_Q_MHz": {"r²SCAN": 20.9, "LAK": 21.6, "HSE06": 21.4}, "η": {"r²SCAN": 0.66, "LAK": 0.62, "HSE06": 0.65}}], "other_atoms_within_4_Å": {"columns": "the atom (and its neighbours), its distance from the defect in Å, C_Q in MHz in the perfect film in r²SCAN, the same here in r²SCAN, LAK and HSE06, and η here in r²SCAN", "rows": ["Zn 59 (3 O, was 4 O) 1.93 15.7 23.8 24.0 24.1 0.49", "Ga 25 (4 O, was 5 O) 2.45 -15.6 -11.9 -11.9 -12.4 0.76", "O 138 (Ga2Zn, was InGa2Zn) 2.46 3.89 4.86 4.67 5.00 0.80", "O 90 (Ga3) 2.77 6.35 6.33 5.93 6.55 0.09", "O 102 (GaZn3) 2.93 -2.86 -3.90 -3.61 -4.05 0.14", "O 157 (InGaZn2, was GaZn2) 3.00 4.37 3.15 3.07 3.16 0.13", "O 82 (InGa2) 3.16 4.95 4.60 -4.26 4.83 0.99", "O 151 (InGa2) 3.20 5.14 4.88 4.61 5.05 0.76", "O 117 (InGaZn2) 3.25 -2.82 -2.36 -2.23 -2.49 0.82", "O 129 (In2Zn) 3.41 4.67 4.85 4.43 5.14 0.52", "O 153 (InGaZn2) 3.51 2.31 2.62 2.43 2.79 0.45", "Zn 66 (4 O) 3.53 39.2 -31.1 -31.4 -32.2 0.84", "Ga 39 (4 O) 3.65 7.3 4.2 4.2 4.3 0.55", "Zn 70 (4 O) 3.72 -17.2 14.7 15.0 15.0 0.82", "Ga 38 (5 O) 3.75 -7.5 9.2 9.2 9.5 0.92", "O 135 (InGa2Zn) 3.95 -2.88 -3.30 -3.16 -3.43 0.43"]}, "run_times": ["r²SCAN ground state, with core levels and field gradients, in VASP, 2 runs (167 to 168 atoms): 847 to 854 s each on 16 vCPUs (AMD EPYC).", "LAK ground state, with core levels and field gradients, in VASP (167 atoms): 624 s on 16 vCPUs (Intel Xeon).", "HSE06 ground state, with core levels and field gradients, in VASP (167 atoms): 3,494 s on 16 vCPUs (AMD EPYC)."]}